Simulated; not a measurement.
{"formula": "CmPoCl", "space_group": "Pnma", "property": "magnetic ordering temperature, exchange couplings and magnons", "method": {"name": "r²SCAN+rVV10 fit to collinear orders' energies, with a classical Monte Carlo", "program": "The DFT code and UppASD 6.0.2", "known_error": "Our tests had too few crystals with such spins to give its error."}, "notes": ["These values belong to the calculated collinear order, which may well not be the real one, and another order would have others.", "The couplings are from the energies of collinear orders, with the relaxed crystal held. 23 runs were made, in cells of up to 24 atoms. The k-meshes have 16 to 45 points.", "The Curie–Weiss temperature is much rougher than an ordering temperature, and can have the wrong sign where couplings compete.", "With the same couplings, quantum spins S would have mean-field and Curie–Weiss temperatures (S + 1)/S times as large as these classical ones.", "The remaining notes are on the crystal's structure and ground state.", "Nearly all the compounds of Cm and Po from which the hull is built are copies of like elements' compounds, so a missing competing phase is likelier than usual.", "The ground state's band edges weren't searched for again with spin–orbit coupling, so its gap with that may be too wide. The ground state's two gaps alone don't show whether spin–orbit coupling has inverted the bands.", "Without spin–orbit coupling, the gap in r²SCAN+rVV10 of a compound of Pb, Bi or Po can be far wider than the real one, as it is in PbTe and Bi₂Te₃.", "With spin–orbit coupling a gap in r²SCAN+rVV10 is usually too narrow, unless the bands are inverted, so it needn't be nearer the real one than the gap without.", "r²SCAN+rVV10 can choose the wrong magnetic order, or give one to a crystal that really has none."], "caution": "Some of these results are doubtful; see the notes after them.", "values": {"neel_temperature_K": null}, "structure": {"cell": {"a": 7.89, "b": 4.437, "c": 9.438}, "sites": [["Cm", "4c", 0.2298, 0.25, 0.1302], ["Po", "4c", 0.4631, 0.25, 0.8343], ["Cl", "4c", 0.3651, 0.25, 0.442]], "relaxed_in": "r²SCAN+rVV10", "starting_structure": "a guess, made by putting other elements into another crystal's structure, with its cell estimated from like compounds, by learned potentials and a fit to DFT's volumes"}, "ground_state": {"method": "r²SCAN+rVV10", "program": "dft", "energy_above_hull_meV_per_atom": 16, "magnetic_order": "antiferromagnetic"}, "notes_on_the_results": {"notes": ["Because of the f moments of Cm, none of the figures below is given as a value.", "They are fitted to E = −Σ J e·e over pairs of unit vectors, so a positive J favours parallel spins. There are 10 couplings, out to 8.5 Å, which take in those of longer bonds. Of the couplings, 3 are too small to tell from none, and taken as none. The fit has no separate term for 3 bonds within that reach, the shortest at 7.97 Å, so their couplings are either missing or taken in by others. The model lacks a coupling between spins two steps apart along a row of neighbours, at 8.9 Å, which no order in a merely doubled cell can show. The fit misses the energies by 0.13 meV per spin, where those energies span 7.7 meV per spin. With only 7 of the couplings it misses by 0.16, so the others may be standing in for something else, and the results are rough. The spins are Cm 7.0 μB, by the orders' net moments. Spin–orbit coupling is left out, and the functional describes the f moments of Cm badly, so what follows may be far from the truth.", "The chief couplings in meV, each with the first atom's number of such neighbours and how their spins lie: Cm–Cm −0.73 (2 at 4.44 Å, opposed), −0.40 (2 at 4.55 Å, parallel), +0.73 (2 at 4.91 Å, half opposed), +0.89 (4 at 5.22 Å, half opposed), +0.98 (2 at 5.40 Å, half opposed), −0.71 (4 at 6.35 Å, opposed), −0.10 (2 at 8.17 Å, half opposed).", "All of one atom's couplings add up to: Cm +3.48 meV. In such a sum each counts as positive where it favours this order. In the model, parallel spins lie 0.89 meV per spin above this order, with the structure held.", "Cooled in UppASD, the model ends in a spiral or canted state, 0.67 meV per spin below this order. That gain is 27.8% of the cooled state's energy. In that state the Cm–Cm pairs at 5.22 Å that are opposed in this order have a mean cosine of +0.38, and the Cm–Cm pairs at 5.40 Å that are opposed in this order have a mean cosine of +0.38.", "In a classical Monte Carlo (UppASD) the cooled state orders at 11 K, against 19 K in mean field. That state isn't the collinear order that was calculated. The Curie–Weiss temperature is +6.6 K for these classical spins.", "The remaining notes are on the crystal's structure and ground state.", "The crystal lies 16 meV per atom above another structure of this formula, one built by analogy in space group P4/nmm."]}, "run_times": {"this_property": ["r²SCAN+rVV10 single point, 20 runs (spin-polarised): from 27 s (12 atoms, 45 k-points) to 2.0 min (24 atoms, 3×3×3 k-mesh) on 16 vCPUs, summing to 27 min.", "r²SCAN+rVV10 single point, 3 runs (12 atoms, 45 k-points, spin-polarised): 1.8 to 2.9 min each on 4 vCPUs (Intel Xeon), summing to 7.5 min.", "UppASD, classical Heisenberg Monte Carlo temperature scan with the model's ground state (8 spins and 72 couplings per cell, supercells of some thousands of spins): 34 s on 16 vCPUs (AMD EPYC).", "Together these used 7.7 vCPU-hours."]}}